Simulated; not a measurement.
{"formula": "HgZnTe2", "space_group": "P-4m2", "property": "quasiparticle band gap", "method": {"name": "G₀W₀ from r²SCAN, without phonons or spin–orbit coupling, but for the values that name the coupling", "program": "dft", "known_error": "In our tests on 16 semiconductors with heavy atoms, none an oxide, G₀W₀ from r²SCAN missed the measured band gap by 0.2 eV on average without spin–orbit coupling, and by 0.13 with it."}, "notes": ["For the gap with spin–orbit coupling, each band edge is moved as the coupling moves it in r²SCAN.", "The DFT code gives the quasiparticle levels, and our own scripts extrapolate them in plane waves and k-points and interpolate them onto a denser mesh of k-points.", "The remaining notes are on the crystal's structure and ground state.", "The ground state's two gaps alone don't show whether spin–orbit coupling has inverted the bands."], "values": {"band_gap_eV": 1.04, "gap_type": "direct", "valence_top_at": "Γ", "conduction_bottom_at": "Γ", "least_direct_gap_eV": 1.04, "numerical_error_eV": 0.06, "quasiparticle_weight_at_valence_top": 0.75, "quasiparticle_weight_at_conduction_bottom": 0.77, "gap_between_the_same_states_in_r²SCAN_eV": 0.54, "gap_between_the_same_states_with_bare_exchange_eV": 5.5, "band_gap_with_spin_orbit_eV": 0.79, "least_direct_gap_with_spin_orbit_eV": 0.79}, "structure": {"cell": {"a": 4.439, "c": 6.341}, "sites": [["Hg", "1a", 0, 0, 0], ["Zn", "1c", 0.5, 0.5, 0.5], ["Te", "2g", 0, 0.5, 0.2717]], "relaxed_in": "r²SCAN+rVV10", "starting_structure": "a calculated one from the Materials Project"}, "ground_state": {"method": "r²SCAN+rVV10", "program": "dft", "energy_above_hull_meV_per_atom": 11, "band_gap_eV": 0.51, "band_gap_with_spin_orbit_eV": 0.26, "magnetic_order": "none"}, "notes_on_the_results": {"notes": ["G₀W₀ starts from r²SCAN without rVV10, whose gap on this structure is 0.54 eV.", "On 245 k-points, with the screening and the empty bands cut off at 100 eV, G₀W₀'s gap is an unconverged 0.99 eV. Extrapolating the mesh, from 108 and 245 points, changes that by +0.04 eV. Extrapolating the basis, by runs with harder PAW files and cutoffs of up to 400 eV on a coarser mesh, and by a remainder that is fitted to higher cutoffs in small cells, changes it by +0.02 eV. The numerical error is about ±0.06 eV, mostly from the basis.", "With the coupling, r²SCAN's least direct gap is 0.29 eV. Its bands are taken not to be inverted, since the states on the gap's two sides don't exchange their weights on the elements.", "The remaining notes are on the crystal's structure and ground state.", "Another structure of this formula, one built by analogy in space group I-42d, lies 8 meV per atom below the crystal."]}, "run_times": {"this_property": ["G₀W₀@r²SCAN quasiparticle energies with their ground state, 5 runs (4 atoms): from 5 s (4 k-points, 316 bands, 100 eV screening cutoff) to 37 s (108 k-points, 316 bands, 100 eV screening cutoff) on 4 vCPUs (AMD EPYC), summing to 1.7 min.", "G₀W₀@r²SCAN quasiparticle energies with their ground state, 2 runs (4 atoms): 31 s (4 k-points, 2,306 bands, 400 eV screening cutoff) and 32 s (245 k-points, 316 bands, 100 eV screening cutoff) on 16 vCPUs (AMD EPYC).", "r²SCAN+rVV10 single point with band energies, 2 runs (4 atoms, 245 k-points): 9 s (bands at 27 k-points) and 9 s (bands at 29 k-points) on 4 vCPUs (AMD EPYC).", "r²SCAN single point, 2 runs (4 atoms): 7 s (72 k-points) and 8 s (294 k-points) on 4 vCPUs (AMD EPYC).", "r²SCAN single point with band energies, 2 runs (4 atoms, 245 k-points): 7 s (bands at 3 k-points) and 15 s (bands at 100 k-points) on 4 vCPUs (AMD EPYC).", "r²SCAN+SOC single point with band energies (4 atoms, 108 k-points, with a search for the band edges over many further k-points): 7 s on 16 vCPUs (AMD EPYC).", "r²SCAN+SOC single point with band energies (4 atoms, 108 k-points, bands at 6 k-points): 12 s on 4 vCPUs (AMD EPYC).", "r²SCAN single point with band energies (4 atoms, 108 k-points, bands at 6 k-points): 6 s on 4 vCPUs (AMD EPYC).", "Together these used 30 vCPU-minutes."]}}